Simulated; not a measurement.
{"formula": "Hf2MoB2", "space_group": "Immm", "property": "orbital make-up of the electronic states", "method": {"name": "r²SCAN, with Löwdin's projections of the states", "program": "our DFT code", "known_error": "In our tests on 61 crystals, our DFT code and VASP agreed within 0.05 eV on a centre and 1 point on a share nine times in ten, but another choice of orbitals often changes a share by 10 to 60% of itself, and typically moves a centre by 0.1 eV, or by 0.3 for an early metal's d and 0.7 for a metal's p."}, "notes": ["Our DFT code projects the states on free atoms' orbitals, made orthogonal by Löwdin's method, and our own script averages over energy, so counts and shares are approximate.", "A shell's centre is the mean energy of the middle 80% of its filled states, over all its element's atoms, and its marks are the means around their 10% and 90% points. Its count includes its share of the bonds, so a formally empty shell has one too.", "Energies are from the Fermi level, and states are counted down to −17 eV. A shell may have gaps between its marks, so its centre is a mean and needn't be a level. Weight in a distant band can pull a mark far out, and the centre too.", "Densities of states are of both spins, and are converged to about 5%, except beside narrow peaks and in dips. Those at the Fermi level are averaged over about 0.1 eV, so beside a steep edge they take in its tail.", "The rest of the states lies in shells that aren't named, such as most elements' outer s, or in no orbital, as between the atoms. Most metals' empty p shells aren't projected on, so their neighbours' counts and shares take in part of that weight.", "These states are calculated without spin–orbit coupling, which would split Hf 5d."], "caution": "The crystal's structure or ground state is in some doubt; see the notes after the results.", "values": {"filled_shells": {"Hf 5d": {"electrons_per_atom": 2.9, "centre_eV": -2.47, "lower_mark_eV": -6.5, "upper_mark_eV": -0.5}, "Mo 4d": {"electrons_per_atom": 5.3, "centre_eV": -2.26, "lower_mark_eV": -5.0, "upper_mark_eV": -0.7}, "B 2p": {"electrons_per_atom": 2.5, "centre_eV": -3.32, "lower_mark_eV": -6.6, "upper_mark_eV": -1.2}}, "states_at_the_fermi_level_per_eV_per_atom": 0.4, "mean_states_per_eV_per_atom_in_ranges_from_the_fermi_level": {"−1.5 to 0 eV": 0.59, "−0.3 to 0 eV": 0.4, "0 to 0.3 eV": 0.44, "0 to 1.5 eV": 0.37}, "shares_at_the_fermi_level_percent": {"Hf 5d": 52, "Mo 4d": 25, "B 2p": 16, "the rest": 8}, "states_at_the_fermi_level_per_eV_per_atom_of_its_element": {"Hf 5d": 0.52, "Mo 4d": 0.5, "B 2p": 0.16}}, "structure": {"cell": {"a": 3.345, "b": 5.169, "c": 7.727}, "sites": [["Hf", "4i", 0, 0, 0.2851], ["Mo", "2b", 0, 0.5, 0.5], ["B", "4g", 0, 0.3244, 0]], "relaxed_in": "r²SCAN", "starting_structure": "a calculated one from the Alexandria database"}, "ground_state": {"method": "r²SCAN", "program": "our DFT code", "energy_above_hull_meV_per_atom": 72, "magnetic_order": "none"}, "notes_on_the_results": {"notes": ["Within 1.5 eV of the Fermi level the density of states, per eV and atom and averaged over about 0.1 eV, is highest (0.97) at the lower end of that range. Within 1.5 eV of the Fermi level it is lowest (0.27) at +0.70 eV.", "The remaining notes are on the crystal's structure and ground state.", "Another structure of this formula, one built by analogy with a form of Hf₂MoSi₂, in space group P4/mbm, lies 44 meV per atom below the crystal."]}, "run_times": {"this_property": ["Our DFT code, r²SCAN single point with density of states (5 atoms, 13×13×13 k-mesh, 23×23×23 k-mesh for the density of states): 24 s on 16 vCPUs (Intel Xeon)."]}}